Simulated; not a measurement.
{"formula": "LaAg2F6", "space_group": "C2/m", "property": "surface energy and work function", "of": {"face": "(2 0 -1)", "termination": "F, with Ag at 0.31 Å, F at 0.65 Å and F at 0.87 Å beneath it as cut"}, "method": {"name": "r²SCAN on a slab", "program": "dft", "known_error": "In our r²SCAN tests on four faces of Fe and Ni, work functions were 0.25 to 1.0 eV too low, and Fe's mean surface energy matched measurement; other magnets' are untested."}, "notes": ["The slab was started in the crystal's magnetic order, and no other was tried at the face.", "The surface stress is rough: in our test on one face of a metal, it went from 0.8 to 1.9 N/m with the mesh and the thickness.", "The moments are sizes, for each element's outermost atoms, however deep those lie. Each is within a sphere whose radius is about 0.4 of its atom's shortest bond, so a change in that bond at the face changes the value by that alone.", "The cut breaks 7.3 Ag–F (2.44 Å) bonds per nm², for the two new faces together.", "The slab is bare and stoichiometric. A learned potential (PET-OMat) chose its cut and starting positions, from which r²SCAN relaxed it. A reconstruction may have been missed, and no other thickness was tried.", "The remaining notes are on the crystal's structure and ground state.", "Without a U, r²SCAN can turn an insulating oxide or halide with moments into a metal.", "r²SCAN can give a metal moments that are too large, or that the real one lacks, and can choose the wrong order."], "caution": "Some of these results are doubtful; see the notes after them.", "structure": {"cell": {"a": 11.763, "b": 4.274, "c": 7.569, "beta": 124.77}, "sites": [["Ag", "4i", 0.1852, 0, 0.6304], ["La", "2a", 0, 0, 0], ["F", "4i", 0.005, 0, 0.6961], ["F", "4i", 0.2439, 0, 0.3269], ["F", "4i", 0.3772, 0, 0.955]], "relaxed_in": "r²SCAN", "starting_structure": "a calculated one from the Alexandria database", "slab": {"atoms": 18, "thickness_A": 11.4, "surface_cell": {"a": 4.27, "b": 6.76, "gamma": 71.6}}}, "values": {"surface_energy_J_per_m2": 0.16, "work_function_eV": 6.45, "tensile_surface_stress_averaged_over_directions_N_per_m": -0.1, "outer_atoms_move_out_from_slab_middle_A": {"F": -0.03}, "moment_within_spheres_of_topmost_atoms_μB": {"Ag": 0.34}, "their_moment_within_spheres_in_the_crystal_μB": {"Ag": 0.32}}, "ground_state": {"method": "r²SCAN", "program": "dft", "energy_above_hull_meV_per_atom": 107, "magnetic_order": "ferromagnetic", "kind_of_order_is_decided_in_this_method": false}, "notes_on_the_results": {"notes": ["The atoms of so soft a crystal can stay where the learned potential left them, with forces under the limit, so the outer atoms' moves are unsure.", "The remaining notes are on the crystal's structure and ground state.", "Started from a learned potential's guess instead, DFT relaxes the crystal into another form, with space group C2/m and 17.34 Å³ per atom, which is 11 meV per atom lower, and which the energy above the hull doesn't count.", "The magnetic order is undecided, since the lowest states are too close to rank with confidence."]}, "run_times": {"this_property": ["The learned potential PET-OMat, first guess at the structure, which DFT may not use (9 atoms): 9 s on 4 vCPUs (AMD EPYC).", "The learned potential PET-OMat, screening and relaxations of candidate slabs, 3 runs (at most 96 atoms): from 56 s (1 face) to 3.4 min (14 faces) on 16 vCPUs, summing to 6.4 min.", "r²SCAN relaxation in a fixed cell, 3 runs (spin-polarised, cell with vacuum): from 30 s (18 atoms, 81 k-points, 6 steps) to 4.1 min (45 atoms, 20 k-points, 12 steps) on 16 vCPUs, summing to 5.7 min.", "r²SCAN single point, 6 runs (spin-polarised): from 42 s (18 atoms, 169 k-points, cell with vacuum) to 3.8 min (45 atoms, 48 k-points, cell with vacuum) on 16 vCPUs, summing to 9.9 min.", "r²SCAN single point with band energies (45 atoms, 48 k-points, bands at 17 k-points, spin-polarised, cell with vacuum): 2.8 min on 16 vCPUs (Intel Xeon).", "Together these used 6.6 vCPU-hours.", "These runs were for 3 cuts of its faces together."]}}